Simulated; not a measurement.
{"formula": "Ni2PdSb6", "space_group": "P-31m", "property": "electron–phonon coupling and superconductivity", "method": {"name": "Harmonic phonons and their coupling to the electrons by linear response in PBEsol, with spin–orbit coupling, and then the isotropic Eliashberg equations, with an assumed μ* of 0.13, the conventional value (arXiv:cond-mat/9604124), which we take at the phonons' root mean square energy", "program": "dft", "known_error": "In our tests on 11 heavy superconductors it gave 0.4 to 3.4 times the measured transition temperatures, and typically 0.8 times."}, "notes": ["The mesh of phonons stands for a supercell 13 Å wide. The electrons' smearing of 0.4 eV, with which the phonons were calculated, can hide a weak charge-density wave.", "A transition temperature of zero means that none was found down to 0.1 K.", "It's in PBEsol since the DFT code's linear response in r²SCAN doesn't take spin–orbit coupling."], "caution": "Some of these results are doubtful; see the notes after them.", "structure": {"cell": {"a": 6.706, "c": 5.111}, "sites": [["Ni", "2c", "1/3", "2/3", 0], ["Pd", "1b", 0, 0, 0.5], ["Sb", "6k", 0.363, 0, 0.2648]], "relaxed_in": "r²SCAN", "starting_structure": "a calculated one from the Alexandria database"}, "values": {"electron_phonon_coupling_lambda": 0.25, "lambda_by_the_element_that_moves": {"Ni": 0.03, "Pd": 0.02, "Sb": 0.2}, "three_lowest_branches_share_of_lambda_percent": 28, "most_strongly_coupled_share_of_the_zone_that_gives_half_of_lambda_percent": 44, "superconducting_temperature_K": 0.0, "superconducting_temperature_at_other_mu_star_K": {"0.10": 0, "0.16": 0}, "superconducting_temperature_anisotropic_K": 0.0, "sommerfeld_coefficient_with_phonon_enhancement_mJ_per_K2_per_mol_of_formula_units": 10, "states_of_both_spins_at_fermi_level_per_eV_per_atom": 0.38, "plasma_energy_eV": 3.5, "root_mean_square_fermi_speed_1e6_m_per_s": 0.52, "coupling_weighted_logarithmic_mean_phonon_energy_meV": 12, "coupling_weighted_root_mean_square_phonon_energy_meV": 15, "lambda_times_mean_square_phonon_energy_meV2": 57, "phonon_energy_below_which_half_of_lambda_lies_meV": 12, "highest_phonon_energy_meV": 31}, "ground_state": {"method": "r²SCAN", "program": "dft", "energy_above_hull_meV_per_atom": 20, "magnetic_order": "none"}, "notes_on_the_results": {"notes": ["The values aren't for the structure given, but for the one to which it relaxes again in PBEsol without spin–orbit coupling, where its volume is 2.4% smaller.", "With an eighth of the points on the mesh for the Fermi surface, λ comes out 6% lower. The density of states on the mesh for the Fermi surface is 4% above the converged one, so λ is probably about as much too high. The phonons' own mesh wasn't refined. The phonons were calculated directly at only some of the wavevectors that would double the primitive cell, so an instability there could be missed. They are only interpolated at q = (0, 0, 0.5) and q = (0.5, 0, 0.5) in the reciprocal axes of the cell that is given."]}, "run_times": {"this_property": ["PBEsol single point, 2 runs (9 atoms): 4 s (80 k-points) and 11 s (640 k-points) on 4 vCPUs (AMD EPYC).", "PBEsol relaxation (9 atoms, 288 k-points, 6 steps): 45 s on 4 vCPUs (AMD EPYC).", "PBEsol+SOC DFPT electron–phonon coupling with its ground state, Boltzmann resistivity and Eliashberg equations (9 atoms, 96 k-points, 12-point q-mesh, 2,592-point fine k- and q-mesh): 4.6 h on 60 vCPUs (AMD EPYC).", "Together these used 279 vCPU-hours."]}}